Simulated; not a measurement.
{"formula": "TiPd5Al", "space_group": "P4/mmm", "property": "orbital make-up of the electronic states", "method": {"name": "r²SCAN, with Löwdin's projections of the states", "program": "our DFT code", "known_error": "In our tests on 61 crystals, our DFT code and VASP agreed within 0.05 eV on a centre and 1 point on a share nine times in ten, but another choice of orbitals often changes a share by 10 to 60% of itself, and typically moves a centre by 0.1 eV, or by 0.3 for an early metal's d and 0.7 for a metal's p."}, "notes": ["Our DFT code projects the states on free atoms' orbitals, made orthogonal by Löwdin's method, and our own script averages over energy, so counts and shares are approximate.", "A shell's centre is the mean energy of the middle 80% of its filled states, over all its element's atoms, and its marks are the means around their 10% and 90% points. Its count includes its share of the bonds, so a formally empty shell has one too.", "Energies are from the Fermi level, and states are counted down to −12 eV, or −17 for Ti 3d and Al 3p. A shell may have gaps between its marks, so its centre is a mean and needn't be a level. Weight in a distant band can pull a mark far out, and the centre too.", "Densities of states are of both spins, and are converged to about 5%, except beside narrow peaks and in dips. Those at the Fermi level are averaged over about 0.1 eV, so beside a steep edge they take in its tail.", "The rest of the states lies in shells that aren't named, such as most elements' outer s, or in no orbital, as between the atoms. Most metals' empty p shells aren't projected on, so their neighbours' counts and shares take in part of that weight."], "structure": {"cell": {"a": 3.963, "c": 6.824}, "sites": [["Ti", "1a", 0, 0, 0], ["Pd", "1c", 0.5, 0.5, 0], ["Pd", "4i", 0, 0.5, 0.2782], ["Al", "1d", 0.5, 0.5, 0.5]], "relaxed_in": "r²SCAN", "starting_structure": "a calculated one from the Alexandria database"}, "values": {"filled_shells": {"Ti 3d": {"electrons_per_atom": 2.6, "centre_eV": -2.41, "lower_mark_eV": -4.8, "upper_mark_eV": -0.4}, "Pd 4d": {"electrons_per_atom": 9.3, "centre_eV": -3.1, "lower_mark_eV": -4.9, "upper_mark_eV": -1.3}, "Al 3p": {"electrons_per_atom": 2.1, "centre_eV": -3.15, "lower_mark_eV": -5.5, "upper_mark_eV": -0.6}}, "states_at_the_fermi_level_per_eV_per_atom": 0.2, "mean_states_per_eV_per_atom_in_ranges_from_the_fermi_level": {"−1.5 to 0 eV": 0.77, "−0.3 to 0 eV": 0.23, "0 to 0.3 eV": 0.19, "0 to 1.5 eV": 0.67}, "shares_at_the_fermi_level_percent": {"Ti 3d": 34, "Pd 4d": 21, "Al 3p": 12, "the rest": 34}, "states_at_the_fermi_level_per_eV_per_atom_of_its_element": {"Ti 3d": 0.48, "Pd 4d": 0.057, "Al 3p": 0.16}}, "ground_state": {"method": "r²SCAN", "program": "our DFT code", "energy_above_hull_meV_per_atom": 48, "magnetic_order": "none"}, "notes_on_the_results": {"notes": ["Within 1.5 eV of the Fermi level the density of states, per eV and atom and averaged over about 0.1 eV, is highest (2.16) at +1.30 eV. It stays above half of that from +1.12 to +1.48 eV. Within 1.5 eV of the Fermi level it is lowest (0.096) at +0.55 eV."]}, "run_times": {"this_property": ["Our DFT code, r²SCAN single point with density of states (7 atoms, 405 k-points, 2,890-point k-mesh for the density of states): 63 s on 4 vCPUs (Intel Xeon)."]}}